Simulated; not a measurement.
{"formula": "AcRe2O8Br", "space_group": "C2/m", "property": "Bader charges", "method": {"name": "r²SCAN, with Bader's analysis of the density", "program": "our DFT code", "known_error": "In our tests on over 100 crystals, our DFT code's and VASP's mean charges of an element differed by 0.01 e in the median, and by about 0.3 e at most, in perchlorates, where our DFT code's match a calculation with all the electrons."}, "notes": ["Sites are numbered by element in the order of the structure's list, and are given only where an element's atoms differ by 0.05 e or more.", "A Bader charge is not an oxidation state: in a salt it's usually smaller, and in an alloy it also counts how the atoms share the space.", "Our own script averages the atoms' charges, and gives any maximum of the density on a bond between two like atoms of a non-metal or metalloid to those atoms.", "The values leave out spin–orbit coupling.", "The remaining notes are on the crystal's structure and ground state.", "The gap in r²SCAN is typically 20 to 30% too narrow, by our tests.", "With spin–orbit coupling a gap in r²SCAN is usually too narrow, so it needn't be nearer the real one than the gap without."], "values": {"mean_charges_e": {"Ac": 2.43, "Re": 2.97, "O": -0.96, "Br": -0.71}, "charges_of_unlike_sites_e": {"O1": -0.99, "O2": -0.84, "O3": -1.0}, "mean_basin_volumes_Å3": {"Ac": 22.7, "Re": 12.4, "O": 19.5, "Br": 42.0}}, "structure": {"cell": {"a": 12.354, "b": 7.078, "c": 6.16, "beta": 94.33}, "sites": [["Ac", "2a", 0, 0, 0], ["Re", "4i", 0.3244, 0, 0.7763], ["O", "4i", 0.1997, 0, 0.8882], ["O", "4i", 0.3051, 0, 0.4999], ["O", "8j", 0.1029, 0.3003, 0.1383], ["Br", "2c", 0, 0, 0.5]], "relaxed_in": "r²SCAN", "starting_structure": "a calculated one from the Alexandria database"}, "ground_state": {"method": "r²SCAN", "program": "our DFT code", "energy_above_hull_meV_per_atom": 20, "magnetic_order": "none"}, "notes_on_the_results": {"notes": ["The basins leave out 9% of the cell, where the density is under 0.001 electrons per bohr³."]}, "run_times": {"this_property": ["Our DFT code, r²SCAN single point with Bader charges (12 atoms, 144 k-points): 58 s on 4 vCPUs (Intel Xeon)."]}}